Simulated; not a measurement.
{"formula": "Na2NpSbTe4", "space_group": "P2/m", "property": "band gap", "method": {"name": "HSE06, without phonons or spin–orbit coupling", "program": "dft", "known_error": "We have no test on such magnets, and in our tests on four magnetic dioxides of actinides HSE06 missed the measured gap by 0.3 eV on average."}, "notes": ["Whether the gap is direct is judged in the zone of the magnetic cell, which is twice as large as the crystal's primitive cell and folds its bands.", "Spin–orbit coupling, which is left out, splits the 5f bands of neptunium, and may change this gap markedly.", "The remaining notes are on the crystal's structure and ground state.", "A partly filled 5f shell has several states in r²SCAN, and a calculation can end in one that is up to 0.1 eV per atom above the lowest, with another gap and another ranking of the magnetic orders.", "The ground state's moments on neptunium are the spins alone, without the orbital moments that spin–orbit coupling brings. The real moments on neptunium, and their order, may be quite different, or they may vanish.", "r²SCAN+rVV10 can choose the wrong magnetic order, or give one to a crystal that really has none."], "caution": "The crystal's structure or ground state is in some doubt; see the notes after the results.", "values": {"band_gap_eV": 1.35, "gap_type": "indirect", "least_direct_gap_eV": 1.61, "band_gap_with_spin_orbit_eV": null}, "structure": {"cell": {"a": 7.738, "b": 4.447, "c": 7.862, "beta": 109.04}, "sites": [["Na", "1a", 0, 0, 0], ["Na", "1e", 0.5, 0.5, 0], ["Np", "1f", 0, 0.5, 0.5], ["Sb", "1g", 0.5, 0, 0.5], ["Te", "2m", 0.253, 0, 0.7404], ["Te", "2n", 0.2603, 0.5, 0.2636]], "relaxed_in": "r²SCAN+rVV10", "starting_structure": "a calculated one from the Alexandria database"}, "ground_state": {"method": "r²SCAN+rVV10", "program": "dft", "energy_above_hull_meV_per_atom": 9, "band_gap_eV": 0.71, "band_gap_with_spin_orbit_eV": 0.48, "magnetic_order": "antiferromagnetic", "kind_of_order_is_decided_in_this_method": false}, "notes_on_the_results": {"notes": ["HSE06 with spin–orbit coupling isn't set up here for magnets. The change that the coupling makes in r²SCAN+rVV10 would leave a gap of 1.12 eV, but what it does to this partly filled shell there needn't hold in HSE06.", "The remaining notes are on the crystal's structure and ground state.", "Its orders lie further apart than couplings of spins could put them, mostly by their fillings of the 5f orbitals, so the order is in doubt.", "A run with spin–orbit coupling can settle in several states, so it was started both afresh and from the saved density of a run without the coupling. The start from the density gives the values with the coupling, since it ended 182 meV per Np atom below the fresh start, which had a gap of 0.07 eV. These starts can't rule out a still lower state. Each run that read the density was on the DFT code, and its time includes a repeat of the run that saved it."]}, "run_times": {"this_property": ["HSE06 single point with band energies, with its SCF unconverged (16 atoms, 18 k-points, bands at 8 k-points, spin-polarised): 3.3 min on 16 vCPUs (Intel Xeon).", "HSE06 single point with band energies (16 atoms, 18 k-points, bands at 8 k-points, spin-polarised): 19 min on 16 vCPUs (Intel Xeon).", "HSE06 single point with band energies (16 atoms, 18 k-points, bands at 8 k-points, spin-polarised): 8.7 min on 32 vCPUs (Intel Xeon).", "PBEsol+U single point, 2 runs (16 atoms, 6 k-points, spin-polarised): 15 s to 3.3 min each on 4 vCPUs (Intel Xeon).", "PBEsol+U search for the lowest filling of the orbitals (16 atoms, 6 k-points, spin-polarised, light settings): 4.3 min on 4 vCPUs (Intel Xeon).", "Together these used 11 vCPU-hours."]}}